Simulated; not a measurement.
{"formula": "TiCoSb", "space_group": "F-43m", "property": "relaxed structure and ground state", "method": {"name": "MS2", "program": "VASP 6.6.1", "in_general": "The crystal is relaxed with density functional theory in VASP, a plane-wave PAW code, using MS2, a meta-GGA functional, with spin. DFT starts from a learned potential's guess (PET-MAD or PET-OMat) where that lies near the starting structure, and from the starting structure too where the guess goes far. A few collinear magnetic orders are tried wherever a moment survives, and the relaxation keeps the starting symmetry unless such an order lowers it. All this is at 0 K, for perfectly ordered crystals, without zero-point energy, spin–orbit coupling, a Hubbard U or long-range dispersion forces. VASP gives the energies, forces and stresses, and our own optimiser moves the atoms and the cell, with the stress corrected for the finite cutoff. In our tests, runs on one structure settled in states up to 0.17 eV per atom apart, and volumes were up to 8% too small."}, "structure": {"cell": {"a": 5.834}, "sites": [["Ti", "4a", 0, 0, 0], ["Co", "4c", 0.25, 0.25, 0.25], ["Sb", "4b", 0.5, 0.5, 0.5]], "relaxed_in": "MS2", "starting_structure": "a calculated one from the Materials Project", "before_relaxation": {"space_group": "F-43m", "cell": {"a": 5.857}, "sites": [["Ti", "4a", 0, 0, 0], ["Co", "4c", 0.25, 0.25, 0.25], ["Sb", "4b", 0.5, 0.5, 0.5]]}}, "values": {"volume_Å3_per_atom": 16.55, "density_g_per_cm3": 7.65, "formation_energy_eV_per_atom": -0.615, "band_gap_eV": 1.11, "least_direct_gap_eV": 1.92, "magnetic_order": "none"}, "notes_on_the_results": {"notes": ["Relaxed TiCoSb: space group F-43m, 3 atoms in the primitive cell, 16.55 Å³ per atom, 7.65 g/cm³", "Neighbours: Ti has 4 Co at 2.53 Å and 6 Sb at 2.92 Å. Co has 4 Sb at 2.53 Å and 4 Ti at 2.53 Å. Sb has 4 Co at 2.53 Å and 6 Ti at 2.92 Å.", "Formation energy: −0.615 eV per atom, from hcp Ti (space group P6_3/mmc), ferromagnetic fcc Co (space group Fm-3m, not its usual form) and rhombohedral Sb (space group R-3m).", "Magnetism: no moments survive from a start with parallel spins.", "Band gap (MS2): 1.11 eV, indirect, from Γ to X. The least direct gap is 1.92 eV, at a point near k = (0.29, 0.18, 0). Here k is in the reciprocal axes of the conventional cell."]}, "run_times": {"this_calculation": ["VASP, MS2 single point, 2 runs (3 atoms): 97 s (7×7×7 k-mesh) and 1.8 min (5×5×5 k-mesh, spin-polarised, light settings) on 4 vCPUs (AMD EPYC).", "The learned potential PET-OMat, finite-difference Hessian to precondition DFT's relaxation (3 atoms): 9 s on 4 vCPUs (AMD EPYC).", "VASP, MS2 relaxation (3 atoms, 5×5×5 k-mesh, 3 steps): 3.0 min on 4 vCPUs (AMD EPYC).", "VASP, MS2 single point with band energies (3 atoms, 6×6×6 k-mesh, bands at 90 k-points): 4.7 min on 4 vCPUs (AMD EPYC).", "Together these used 45 vCPU-minutes."]}}